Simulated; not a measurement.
{"material": "ScAl₃ on 6H-SiC(0001)", "family": "contacts to silicon carbide", "design": {"semiconductor": "6H-SiC", "face": "(0001)", "contact": "ScAl3"}, "name": "ScAl₃ on 6H-SiC(0001)", "semiconductor": "6H-SiC", "semiconductor_face": "(0001)", "contact": "ScAl3", "contact_structure": "Cu₃Au type", "contact_space_group": "Pm-3m", "spin": "none, so any magnetic order is left out", "terminating_element": null, "segregated_element": null, "method": "Periodic cells of alternating semiconductor and contact, each with two interfaces and its own orientation of the contact, which takes the strain. The learned potential PET-MAD chose each cell's endings and arrangement. Our DFT code then relaxed all but the semiconductor's middle in r²SCAN (PAW, 480 eV). A barrier joins r²SCAN's Fermi level to the bulk's HSE06 band edges through the electrostatic potential in that middle, with spin–orbit coupling in the valence edge. It is the named face's, and the interface energy is the mean of that face's and the opposite one's. The interface energy is against the bulk semiconductor and the strained contact, whose strain energy is the learned potential's, at the chemical potentials given, which are in the middle of any range that is left free, and against the pure element for any added atoms. That with no reservoir has each cell at the potentials that favour it least, of those that the two crystals allow. A relaxation has settled once its forces are under 0.12 eV/Å and the next step promises under 0.03 eV, or once they are under 0.35 eV/Å and two steps have gained under 0.03 eV.", "check_against_measurements": {"summary": "This method failed its comparison with measurements on such contacts. Against 8 published barriers of cleanly laid or reacted contacts on bare 6H-SiC, it was 0.39 eV off (root mean square), and 0.18 eV too high on average. Seven more, on oxygen-covered 3C-SiC, were 0.71 eV too low. Over all 15, the difference between two contacts was 0.51 eV off, which is worse than the 0.41 eV of predicting none, and had the right sign in only 12 of 23 pairs that differ by 0.2 eV or more. Most compounds, and interface energies, are unchecked. The calculated gaps are 0.11 to 0.14 eV under the measured ones in Hara's thesis (Kyoto University). So these values are this method's, and aren't known to be a real contact's.", "properties": {}}, "notes": ["with one cell, the barrier is that of the arrangement found, and another search could give a different one", "on this polar face the barrier is rough, as the potential's slope in the semiconductor's middle is followed in a straight line to the face", "every interface is clean and at 0 K; the search lets the outer 3 to 4 Å of each crystal mix, which for a reactive metal can take up most or all of the contact, as that may be only 11 Å thick", "the search is short and can miss the lowest arrangement, and the barriers have no image lowering or band bending", "the k-mesh is shifted to leave out the zone's centre, so states at a band's very edge aren't sampled; a negative barrier means that the Fermi level lies in the band, and its size is rough", "VASP supplied the band edges' small steps from the k-mesh to the true extrema, and the spin–orbit shift", "the search could add or remove outer atoms, so the element that meets the contact needn't be the one that usually ends this face"], "electron_barrier_eV": 0.54, "hole_barrier_eV": 2.37, "hse06_band_gap_eV": 2.91, "interface_energy_J_per_m2": 1.63, "interface_energy_with_no_reservoir_J_per_m2": 1.63, "values_are": "means over the cells", "cells_without_a_result": 0, "barrier_standard_error_eV": 0.27, "barrier_standard_error_is": "from the 0.27 eV by which such a contact's cells usually scatter", "chemical_potentials_against_the_elements_eV": {"Si": -0.36, "C": -0.36, "Sc": -0.98, "Al": -0.33}, "cells": [{"contact_face": "(111)", "contact_strains_percent": [6.5, 6.5], "area_angstrom2": 32.8, "formula": "C32Al18Sc6Si32", "electron_barrier_eV": 0.54, "hole_barrier_eV": 2.37, "interface_energy_J_per_m2": 1.63, "rough_electron_barrier_at_the_opposite_face_eV": 2.3, "k_mesh": [6, 6, 1], "largest_force_eV_per_angstrom": 0.087, "relaxation_settled": true, "thickest_mixed_layer_angstrom": 0.0, "contact_atoms": 24, "contact_atoms_over_3.6_angstrom_from_the_semiconductors": 16, "structure_from_the_learned_potential": {"lattice_angstrom": [[6.153, 0.0, 0.0], [-3.077, 5.329, 0.0], [-1.543, -0.935, 33.995]], "species": ["Al", "Al", "Al", "Sc", "Sc", "Al", "Al", "Al", "C", "C", "C", "C", "Si", "Si", "Si", "Si", "C", "C", "C", "C", "Si", "Si", "Si", "Si", "C", "C", "C", "C", "Si", "Si", "Si", "Si", "C", "C", "C", "C", "Si", "Si", "Si", "Si", "C", "C", "C", "C", "Si", "Si", "Si", "Si", "C", "C", "C", "C", "Si", "Si", "Si", "Si", "C", "C", "C", "C", "Si", "Si", "Si", "Si", "C", "C", "C", "C", "Si", "Si", "Si", "Si", "Al", "Al", "Al", "Sc", "Sc", "Al", "Al", "Al", "Al", "Al", "Al", "Sc", "Al", "Al", "Al", "Sc"], "cartesian_positions_angstrom": [[-1.542, 4.386, -14.685], [3.116, 1.799, -14.685], [-0.052, 1.803, -14.683], [1.535, 4.437, -14.692], [1.532, 0.885, -12.489], [-0.054, 3.521, -12.397], [4.609, 0.938, -12.4], [3.12, 3.522, -12.397], [4.614, 0.887, -10.378], [-0.001, 3.551, -10.378], [3.074, 3.552, -10.377], [1.536, 0.887, -10.332], [1.536, 4.44, -9.796], [3.071, 1.773, -9.778], [-1.541, 4.444, -9.778], [0.002, 1.773, -9.777], [1.537, 4.44, -7.881], [3.081, 1.779, -7.867], [-1.54, 4.434, -7.867], [-0.006, 1.779, -7.866], [1.537, 2.664, -7.251], [3.075, -0.001, -7.251], [-0.002, -0.001, -7.25], [-1.54, 2.664, -7.24], [-0.002, -0.0, -5.344], [4.614, 2.664, -5.338], [3.076, -0.0, -5.345], [1.537, 2.665, -5.345], [1.537, 4.44, -4.727], [3.076, 1.776, -4.726], [-1.539, 4.441, -4.726], [-0.001, 1.776, -4.726], [1.538, 4.441, -2.831], [3.077, 1.776, -2.831], [-1.538, 4.441, -2.831], [0.0, 1.776, -2.831], [0.0, 3.553, -2.204], [1.538, 0.888, -2.204], [3.077, 3.553, -2.204], [4.615, 0.888, -2.204], [0.0, 3.553, -0.317], [1.538, 0.888, -0.317], [3.077, 3.553, -0.317], [4.615, 0.888, -0.317], [0.0, 0.0, 0.314], [4.615, 2.664, 0.314], [3.077, 0.0, 0.314], [1.538, 2.664, 0.314], [0.0, 0.0, 2.206], [4.615, 2.664, 2.206], [3.077, 0.0, 2.206], [1.538, 2.664, 2.206], [0.0, 3.553, 2.831], [1.538, 0.888, 2.831], [3.077, 3.553, 2.831], [4.615, 0.888, 2.831], [0.001, 3.554, 4.725], [1.544, 0.892, 4.735], [3.078, 3.546, 4.734], [4.611, 0.892, 4.734], [1.54, 4.442, 5.333], [3.077, 1.776, 5.369], [-1.539, 4.442, 5.332], [0.0, 1.777, 5.334], [1.537, 4.442, 7.228], [-1.542, 4.441, 7.228], [-0.004, 1.781, 7.231], [3.073, 1.776, 7.324], [3.075, 5.331, 7.865], [-0.003, 5.295, 7.892], [-1.518, 2.68, 7.898], [1.51, 2.68, 7.898], [-0.01, 1.661, 10.102], [-1.598, 4.441, 10.095], [1.567, 4.441, 10.096], [3.074, 1.755, 10.038], [-0.013, 3.5, 12.393], [3.066, 3.506, 12.365], [1.547, 0.851, 12.37], [4.589, 0.849, 12.371], [-0.009, 5.282, 14.69], [4.602, 2.618, 14.689], [1.53, 2.62, 14.691], [3.067, 5.284, 14.677], [-0.009, 1.728, 16.99], [1.532, 4.396, 16.994], [-1.55, 4.397, 16.995], [3.066, 1.729, 16.993]]}, "structure_relaxed_in_r2scan": {"lattice_angstrom": [[6.153, 0.0, 0.0], [-3.077, 5.329, 0.0], [-1.54, -0.935, 33.963]], "species": ["Al", "Al", "Al", "Sc", "Sc", "Al", "Al", "Al", "C", "C", "C", "C", "Si", "Si", "Si", "Si", "C", "C", "C", "C", "Si", "Si", "Si", "Si", "C", "C", "C", "C", "Si", "Si", "Si", "Si", "C", "C", "C", "C", "Si", "Si", "Si", "Si", "C", "C", "C", "C", "Si", "Si", "Si", "Si", "C", "C", "C", "C", "Si", "Si", "Si", "Si", "C", "C", "C", "C", "Si", "Si", "Si", "Si", "C", "C", "C", "C", "Si", "Si", "Si", "Si", "Al", "Al", "Al", "Sc", "Sc", "Al", "Al", "Al", "Al", "Al", "Al", "Sc", "Al", "Al", "Al", "Sc"], "cartesian_positions_angstrom": [[-1.546, 4.374, -14.633], [3.118, 1.8, -14.636], [-0.055, 1.801, -14.632], [1.533, 4.438, -14.653], [1.534, 0.878, -12.445], [-0.005, 3.534, -12.391], [4.617, 0.898, -12.392], [3.078, 3.539, -12.395], [4.612, 0.892, -10.381], [-0.007, 3.551, -10.381], [3.08, 3.55, -10.383], [1.536, 0.888, -10.316], [1.536, 4.44, -9.796], [3.071, 1.774, -9.768], [-1.54, 4.444, -9.767], [0.0, 1.774, -9.769], [1.537, 4.44, -7.884], [3.081, 1.78, -7.865], [-1.54, 4.434, -7.865], [-0.008, 1.78, -7.866], [1.537, 2.664, -7.252], [3.075, -0.0, -7.252], [-0.002, 0.0, -7.251], [-1.54, 2.664, -7.238], [-0.001, -0.0, -5.346], [4.614, 2.664, -5.338], [3.076, -0.0, -5.346], [1.538, 2.665, -5.346], [1.538, 4.441, -4.729], [3.076, 1.776, -4.728], [-1.539, 4.44, -4.728], [-0.001, 1.776, -4.728], [1.538, 4.441, -2.831], [3.077, 1.776, -2.831], [-1.538, 4.441, -2.831], [0.0, 1.776, -2.831], [0.0, 3.553, -2.204], [1.538, 0.888, -2.204], [3.077, 3.553, -2.204], [4.615, 0.888, -2.204], [0.0, 3.553, -0.317], [1.538, 0.888, -0.317], [3.077, 3.553, -0.317], [4.615, 0.888, -0.317], [0.0, 0.0, 0.314], [4.615, 2.664, 0.314], [3.077, 0.0, 0.314], [1.538, 2.664, 0.314], [0.0, 0.0, 2.206], [4.615, 2.664, 2.206], [3.077, 0.0, 2.206], [1.538, 2.664, 2.206], [0.0, 3.553, 2.831], [1.538, 0.888, 2.831], [3.077, 3.553, 2.831], [4.615, 0.888, 2.831], [0.004, 3.553, 4.718], [1.545, 0.89, 4.73], [3.08, 3.545, 4.73], [4.612, 0.892, 4.728], [1.544, 4.442, 5.33], [3.078, 1.775, 5.373], [-1.535, 4.439, 5.334], [0.002, 1.776, 5.331], [1.555, 4.446, 7.209], [-1.531, 4.438, 7.216], [0.005, 1.775, 7.211], [3.077, 1.773, 7.322], [3.09, 5.332, 7.881], [0.012, 5.292, 7.891], [-1.51, 2.673, 7.894], [1.515, 2.685, 7.89], [-0.023, 1.714, 10.136], [-1.592, 4.425, 10.14], [1.499, 4.399, 10.134], [3.056, 1.761, 10.029], [-0.037, 3.511, 12.462], [3.044, 3.52, 12.408], [1.515, 0.852, 12.412], [4.584, 0.846, 12.406], [-0.026, 5.266, 14.725], [4.6, 2.629, 14.722], [1.505, 2.626, 14.721], [3.052, 5.284, 14.714], [-0.014, 1.743, 17.019], [1.515, 4.385, 17.021], [-1.547, 4.388, 17.022], [3.062, 1.725, 17.012]]}}], "run_times": ["structure search with the learned potential PET-MAD (88 atoms): 477 s on 16 vCPUs (AMD EPYC).", "r²SCAN relaxation in our DFT code (88 atoms): 83 s on 16 vCPUs (AMD EPYC).", "r²SCAN single point in our DFT code (88 atoms): 131 s on 16 vCPUs (AMD EPYC)."]}